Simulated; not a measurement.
{"formula": "RbNa2AcI6", "space_group": "R3", "property": "orbital make-up of the electronic states", "method": {"name": "r²SCAN+rVV10, with Löwdin's projections of the states", "program": "our DFT code", "known_error": "In our tests on 61 crystals, our DFT code and VASP agreed within 0.05 eV on a centre and 1 point on a share nine times in ten, but another choice of orbitals often changes a share by 10 to 60% of itself, and typically moves a centre by 0.1 eV, or by 0.3 for an early metal's d and 0.7 for a metal's p."}, "notes": ["Our DFT code projects the states on free atoms' orbitals, made orthogonal by Löwdin's method, and our own script averages over energy, so counts and shares are approximate.", "A shell's centre is the mean energy of the middle 80% of its filled states, over all its element's atoms, and its marks are the means around their 10% and 90% points. Its count includes its share of the bonds, so a formally empty shell has one too.", "Energies are from the valence-band top, and states are counted down to −12 eV, or −17 for Rb 4p, Ac 6d and I 5p. A shell may have gaps between its marks, so its centre is a mean and needn't be a level. Weight in a distant band can pull a mark far out, and the centre too.", "The shares of the highest filled and the lowest empty state are means over any states that are degenerate with them. Those within 0.3 eV can differ, since a flatter band nearby can outweigh that state.", "The rest of the states lies in shells that aren't named, such as most elements' outer s, or in no orbital, as between the atoms. Most metals' empty p shells aren't projected on, so their neighbours' counts and shares take in part of that weight.", "The d shell of Ac is wide enough to take in part of the neighbours' states, so its weight in the filled states can be too high.", "The f shell of Ac is empty in the free atom, so its count is mixed in from other states, and its weight in the filled states depends much on the projection.", "These states are calculated without spin–orbit coupling, which would split I 5p and Rb 4p.", "The remaining notes are on the crystal's structure and ground state.", "The gap of a halide in r²SCAN+rVV10 is typically 25 to 35% too narrow, by our tests.", "With spin–orbit coupling a gap in r²SCAN+rVV10 is usually too narrow, so it needn't be nearer the real one than the gap without."], "values": {"filled_shells": {"Rb 4p": {"electrons_per_atom": 6.0, "centre_eV": -9.51, "lower_mark_eV": -9.6, "upper_mark_eV": -9.5}, "Ac 6d": {"electrons_per_atom": 1.7, "centre_eV": null, "lower_mark_eV": null, "upper_mark_eV": -0.7}, "Ac 5f": {"electrons_per_atom": 0.5, "centre_eV": -1.65, "lower_mark_eV": -10.5, "upper_mark_eV": -0.2}, "I 5p": {"electrons_per_atom": 5.5, "centre_eV": -0.85, "lower_mark_eV": -1.8, "upper_mark_eV": -0.1}}, "shares_within_0.3_eV_of_the_valence_band_top_percent": {"I 5p": 97, "Ac 5f": 1, "Ac 6d": 1, "the rest": 1}, "shares_within_0.3_eV_of_the_conduction_band_bottom_percent": {"Ac 6d": 78, "I 5p": 9, "the rest": 13}, "shares_of_the_highest_filled_state_percent": {"I 5p": 97, "Ac 5f": 1, "Ac 6d": 1, "the rest": 1}, "shares_of_the_lowest_empty_state_percent": {"Ac 6d": 77, "I 5p": 7, "the rest": 16}}, "structure": {"cell": {"a": 8.269, "c": 22.254}, "sites": [["Rb", "3a", 0, 0, 0], ["Na", "3a", 0, 0, 0.2009], ["Na", "3a", 0, 0, 0.7121], ["Ac", "3a", 0, 0, 0.5202], ["I", "9b", 0.0204, 0.3397, 0.7847], ["I", "9b", 0.0765, 0.7371, 0.2838]], "relaxed_in": "r²SCAN+rVV10", "starting_structure": "a calculated one from the Alexandria database"}, "ground_state": {"method": "r²SCAN+rVV10", "program": "our DFT code", "energy_above_hull_meV_per_atom": 67, "magnetic_order": "none"}, "notes_on_the_results": {"notes": ["Part of Ac 6d lies far down, among the s bands, which pull its lower mark down to −11.0 eV, and can pull its centre too, which comes out at −2.47 eV, so neither is given as a value.", "The highest energy at which Rb 4p holds most of the states is −9.46 eV, and the next band begins 7.25 eV above that."]}, "run_times": {"this_property": ["Our DFT code, r²SCAN+rVV10 single point with density of states (10 atoms, 4×4×4 k-mesh, 8×8×8 k-mesh for the density of states): 1.9 min on 16 vCPUs (Intel Xeon)."]}}